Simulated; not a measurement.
{"formula": "Hf3CoAl3Si2", "space_group": "P-62m", "property": "optical response and colour of a metal", "method": {"name": "r²SCAN", "program": "dft", "known_error": "In our tests on 21 metals, its reflectance near 633 nm missed the measured one by 4 percentage points in the median, but by 19 to 28 in copper, TiN and AuAl₂, and in an earlier test by 38 in VN."}, "notes": ["The spectrum is that of independent particles, without local fields or spin–orbit coupling. The free electrons' damping isn't calculated, but taken as 0.1 eV. The transitions between bands are smeared by 0.1 eV, and their lifetimes, which would smooth peaks and dips, are left out.", "A reflectance is a flat surface's at normal incidence, and the colour is that of its mirror reflection in daylight. They and ε are means over polarisations. The film is free-standing and has that mean ε, and the sunlight is AM1.5G. The sphere is far smaller than the wavelength, and a value for a range is a mean over photon energy.", "These are the figures of the magnetic order that is given, and can change much with that order. The plasma energy and colour can be far off if the moments are false.", "The lowest plasmon is taken as the first energy at which ε₁ rises through zero with an ε₂ under 2, or under 5 if that zero is sharp. The strongest peak of energy loss can lie far higher. Over 8 eV ε₁ often grazes zero, so the plasmon can be many eV wide, and another zero could have counted. Its energy hasn't been tested against measurement.", "The remaining notes are on the crystal's structure and ground state.", "r²SCAN puts the magnetic metals Cr, Fe and Co too low in energy beside many of their compounds, so one that has been made can seem unstable, most of all where that element is among its competing phases.", "r²SCAN can give a metal moments that are too large, or that the real one lacks, and can choose the wrong order."], "values": {"unscreened_plasma_energy_of_free_electrons_eV": 3.07, "least_unscreened_plasma_energy_over_polarisations_eV": 2.77, "polarisation_of_plasmon_and_onset": "across c", "lowest_plasmon_eV": 18.34, "interband_onset_eV": null, "reflectance_percent": {"450 nm": 51, "550 nm": 52, "633 nm": 53, "650 nm": 54}, "permittivity_at_633_nm": {"ε1": 7.6, "ε2": 25}, "interband_ε2": {"0.5 eV": 52, "0.75 eV": 29, "1 eV": 27, "1.25 eV": 25, "1.5 eV": 24, "2 eV": 25, "3 eV": 18, "5 eV": 12}, "colour_CIELAB": {"L*": 78, "a*": 0, "b*": 2, "C*": 2}, "sunlight_absorbed_by_an_opaque_piece_percent": 46, "daylight_through_a_10_nm_film_percent": 19, "width_of_hyperbolic_range_eV": 0.0, "absorption_of_a_small_sphere_in_water_um2_per_um3": {"400 to 700 nm": 11, "700 to 1350 nm": 4.2}, "mean_interband_ε2_from_800_to_2500_nm": 29}, "structure": {"cell": {"a": 6.585, "c": 3.829}, "sites": [["Hf", "3f", 0.3965, 0, 0], ["Co", "1a", 0, 0, 0], ["Al", "3g", 0.7616, 0, 0.5], ["Si", "2d", "1/3", "2/3", 0.5]], "relaxed_in": "r²SCAN", "starting_structure": "a calculated one from the Alexandria database"}, "ground_state": {"method": "r²SCAN", "program": "dft", "energy_above_hull_meV_per_atom": 42, "magnetic_order": "ferromagnetic"}, "notes_on_the_results": {"notes": ["The free electrons' plasma energy is 3.07 eV (3.2 across c and 2.8 along c). The plasmon is given for light polarised across c, where the crystal conducts best. That polarisation's ε₁ first rises through zero at 0.81 eV, but with an ε₂ of 31 that is too damped to count as a plasmon. The lowest zero that is sharp, or has little loss, is the plasmon at 18.34 eV.", "For light polarised across c, the ε₂ of the transitions between bands is already over 1 at 0.3 eV, the lowest energy that is looked at, so no onset is given. A clear window, in which it stays under 1 just above the plasmon, is looked for only where the plasmon lies under 5 eV.", "At 633 nm, depending on the polarisation, it reflects 54% across c and 51% along c, a contrast of 3 points.", "The absorption of a small sphere of it in water has no strong, clear peak between 0.5 and 5 eV, but rises to 44 μm² per μm³ by 5 eV. The sphere's plasmon needs ε₁ near −3.5 and a small ε₂.", "From 3.46 eV to 3.93 eV, ε₁ is negative for one polarisation and positive for another, and that is the widest of several such stretches. But to count as hyperbolic it has to be larger in size than ε₂ in both, and no such range is 0.05 eV wide. Within that stretch it comes nearest at 3.85 eV, where ε is −1.6 + 15i across c and 2.0 + 18i along c."]}, "run_times": {"this_property": ["r²SCAN single point with independent-particle optics (9 atoms, 832 k-points, 122 bands, k·p interpolation between the k-points, spin-polarised): 3.5 min on 4 vCPUs (AMD EPYC)."]}}